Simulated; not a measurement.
{"formula": "Mn5Si3", "space_group": "I4/mcm", "property": "electric field gradients and quadrupole couplings", "method": {"name": "r²SCAN", "program": "dft", "known_error": "In our tests on 74 crystals, none a known magnet or with a U, 83 quadrupole couplings lay typically 10% from the measured ones, but small ones can be far off, and in four salts with nearly degenerate d orbitals Fe's Mössbauer splittings were mostly 1.6 to 3 times too large."}, "notes": ["The gradients are for atoms at rest. Vzz is the tensor's principal value of largest size. A coupling is the size of eQVzz/h, for the isotope's tabulated quadrupole moment Q (Stone, IAEA, INDC(NDS)-0833, 2021). A site's number counts its element's sites in the structure's order.", "The gradients are those of the magnetic state, whose order, uneven filling of the orbitals or slight distortion can give a site a gradient or an asymmetry that the structure's symmetry forbids. Where it makes a site's atoms differ, the largest is given. An NQR line leaves out the hyperfine field of that order, which would split it.", "The remaining notes are on the crystal's structure and ground state.", "r²SCAN can give a metal moments that are too large, or that the real one lacks, and can choose the wrong order.", "r²SCAN's large moments on Mn made several metals' volumes over 5% too large in our tests."], "caution": "Some of these results are doubtful; see the notes after them.", "values": {"sites": {"Mn1": {"Vzz_1e21_V_per_m2": 1.76, "asymmetry": 0.0, "Vzz_axis": "along c (towards a neighbouring Si)", "isotope": "55Mn", "quadrupole_coupling_size_MHz": 14.1, "highest_NQR_line_MHz": 4.22}, "Mn2": {"Vzz_1e21_V_per_m2": -2.22, "asymmetry": 0.46, "Vzz_axis": "at 70° to its shortest bond (to Si)", "isotope": "55Mn", "quadrupole_coupling_size_MHz": 17.7, "highest_NQR_line_MHz": 5.12}, "Si1": {"Vzz_1e21_V_per_m2": 2.07, "asymmetry": 0.0}, "Si2": {"Vzz_1e21_V_per_m2": 1.15, "asymmetry": 0.43}}}, "structure": {"cell": {"a": 6.207, "c": 10.675}, "sites": [["Mn", "4c", 0, 0, 0], ["Mn", "16l", 0.1585, 0.6585, 0.1552], ["Si", "4a", 0, 0, 0.25], ["Si", "8h", 0.3633, 0.8633, 0]], "relaxed_in": "r²SCAN", "starting_structure": "a calculated one from the Open Quantum Materials Database"}, "ground_state": {"method": "r²SCAN", "program": "dft", "energy_above_hull_meV_per_atom": 68, "magnetic_order": "antiferromagnetic"}, "notes_on_the_results": {"notes": ["By Löwdin's projections, Mn1's d orbitals hold 5.97 electrons, and dxy + dx²−y² − (dxz + dyz)/2 − dz² is 0.00, with z along the axis of Vzz; Mn2's d orbitals hold 5.79 electrons, and dxy + dx²−y² − (dxz + dyz)/2 − dz² is −0.05, with z along the axis of Vzz. These counts move charge from anions to cations, so they compare only between sites with like neighbours, and to about 0.03 electron. A positive imbalance makes Vzz more positive, but uneven p orbitals, which aren't counted, often outweigh it.", "At Si1 and Si2, a coarser mesh of k-points may change the gradient by up to a quarter, or by 0.04 × 10²¹ V/m² where it is small.", "The remaining notes are on the crystal's structure and ground state.", "The crystal lies 68 meV per atom above another structure of this formula, a measured one (COD 9016260) in space group P6_3/mcm.", "Against the structure on which the magnetic orders were first compared, the lowest one's relaxation strains the crystal by up to 2.3%."]}, "run_times": {"this_property": ["r²SCAN single point with electric field gradients, 2 runs (32 atoms, spin-polarised): 22 s (128 k-points) and 33 s (294 k-points) on 16 vCPUs (AMD EPYC).", "r²SCAN single point (32 atoms, 216 k-points, spin-polarised): 75 s on 16 vCPUs (Intel Xeon).", "Together these used 35 vCPU-minutes."]}}